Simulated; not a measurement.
{"formula": "Pd3Ag4Au4", "space_group": "Immm", "property": "relaxed structure and formation energy", "method": {"name": "r²SCAN", "program": "dft", "known_error": "On alloys and other crystals with few anions or none in our tests, it missed measured formation enthalpies by 0.05 eV per atom and volumes by 1.5% on average. Its competing phases and elements may have used any of our builds. Put on one zero, their energies agreed within 0.13 meV per atom in nine of ten, but about one magnetic run in fifty ended in another state."}, "notes": ["A learned potential took the relaxation's first steps, and DFT finished it. No distortion of lower symmetry was looked for, except any that an order of spins or orbitals brings, so the crystal may be unstable against one.", "The values with spin–orbit coupling rest on a further run, with no atom moved. All the others leave it out.", "The hull is built from a list of measured and predicted phases of these elements, in the same method. Most of those were relaxed by a learned potential and then loosely by DFT, which in a few left the potential's cell as it was.", "In our tests the cohesive energies of 22 transition metals missed by 0.4 eV per atom on average, and a compound carries its elements' errors in proportion.", "The states at the Fermi level are averaged over about 0.1 eV.", "A label such as Pd1 counts that element's sites, in the structure's order.", "The formation energy is relative to fcc Pd (ferromagnetic in r²SCAN, unlike the real metal; the moments lower that metal by about 10 meV per Pd atom), fcc Ag and fcc Au.", "Our list of phases has no other structure of this formula, so none was compared."], "values": {"formation_energy_eV_per_atom": -0.108, "energy_above_hull_meV_per_atom": 12, "cohesive_energy_eV_per_atom": 3.51, "band_gap_eV": 0.0, "states_at_fermi_level_per_eV_per_atom": 0.28, "unenhanced_sommerfeld_coefficient_mJ_per_K2_per_mol_of_atoms": 0.66, "density_g_per_cm3": 13.97, "volume_Å3_per_atom": 16.62, "magnetic_order": "none", "formation_energy_with_spin_orbit_eV_per_atom": -0.11, "band_gap_with_spin_orbit_eV": 0.0, "states_at_fermi_level_with_spin_orbit_per_eV_per_atom": 0.29, "dimensions_of_bonding": 3, "is_polar": false, "nearest_neighbours_Å": {"Ag–Au": 2.83, "Au–Au": 2.84, "Pd–Au": 2.85, "Ag–Ag": 2.86}, "neighbours": {"Pd1": "8 Au at 2.86 Å, 2 Pd at 2.86 Å and 2 Ag at 2.87 Å [cuboctahedron]", "Pd2": "5 Au (4 at 2.85 and 1 at 2.87 Å), 5 Ag (4 at 2.86 and 1 at 2.87 Å) and 2 Pd at 2.86 Å [cuboctahedron]", "Ag1": "5 Au (1 at 2.83 and 4 at 2.87 Å), 5 Pd (4 at 2.86 and 1 at 2.87 Å) and 2 Ag at 2.86 Å [cuboctahedron]", "Ag2": "6 Ag (2 at 2.86 and 4 at 2.89 Å), 1 Pd at 2.87 Å and 5 Au (4 at 2.87 and 1 at 2.94 Å) [cuboctahedron]", "Au1": "6 Ag (1 at 2.83, 4 at 2.87 and 1 at 2.94 Å), 4 Pd at 2.85 Å and 2 Au at 2.86 Å [cuboctahedron]", "Au2": "3 Au (1 at 2.84 and 2 at 2.86 Å), 5 Pd (4 at 2.86 and 1 at 2.87 Å) and 4 Ag at 2.87 Å [cuboctahedron]"}, "lowest_mixture_of_other_formulas": [{"formula": "PdAg2Au", "space_group": "P4/mmm", "share_of_atoms": 0.545, "formation_energy_eV_per_atom": -0.116, "structure_is_from": "Alexandria"}, {"formula": "Pd2AgAu3", "space_group": "Fddd", "share_of_atoms": 0.273, "formation_energy_eV_per_atom": -0.126, "structure_is_from": "Alexandria"}, {"formula": "PdAgAu2", "space_group": "P4/mmm", "share_of_atoms": 0.182, "formation_energy_eV_per_atom": -0.122, "structure_is_from": "Alexandria"}], "energy_above_that_mixture_meV_per_atom": 12}, "structure": {"cell": {"a": 2.863, "b": 4.044, "c": 31.582}, "sites": [["Pd", "2a", 0, 0, 0], ["Pd", "4i", 0, 0, 0.3642], ["Ag", "4i", 0, 0, 0.0908], ["Ag", "4i", 0, 0, 0.2735], ["Au", "4i", 0, 0, 0.1804], ["Au", "4i", 0, 0, 0.455]], "relaxed_in": "r²SCAN", "before_relaxation": {"source": "a calculated one from the Alexandria database", "space_group": "Immm", "cell": {"a": 2.897, "b": 4.091, "c": 31.837}, "sites": [["Pd", "2a", 0, 0, 0], ["Pd", "4i", 0, 0, 0.3641], ["Ag", "4i", 0, 0, 0.0908], ["Ag", "4i", 0, 0, 0.2734], ["Au", "4i", 0, 0, 0.1805], ["Au", "4i", 0, 0, 0.4549]]}}, "notes_on_the_results": {"notes": ["The relaxed crystal is itself among the listed phases, one from Alexandria.", "No lower state came from starting with parallel spins."]}, "run_times": {"relaxation_and_ground_state": ["The learned potential PET-MAD, first guess at the structure, which DFT may not use (11 atoms): 17 s on 4 vCPUs (AMD EPYC).", "r²SCAN single point, 5 runs (11 atoms): from 12 s (192 k-points, light settings) to 29 s (480 k-points) on 4 vCPUs (AMD EPYC), summing to 1.8 min.", "r²SCAN relaxation, 2 runs (11 atoms): 14 s (240 k-points, 6 steps) and 24 s (480 k-points, 5 steps) on 16 vCPUs (AMD EPYC).", "r²SCAN single point with band energies (11 atoms, 256 k-points, bands at 276 k-points): 24 s on 16 vCPUs (AMD EPYC).", "r²SCAN single point with density of states (11 atoms, 144 k-points, 1,152-point k-mesh for the density of states): 21 s on 16 vCPUs (Intel Xeon).", "r²SCAN+SOC single point with density of states (11 atoms, 144 k-points, 1,152-point k-mesh for the density of states): 49 s on 16 vCPUs (AMD EPYC).", "Together these used 43 vCPU-minutes."]}}